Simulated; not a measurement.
{"formula": "AlSb", "space_group": "F-43m", "property": "a dopant's or impurity's charge states, levels and formation energy", "of": {"defect": "Ga on Al's site"}, "series": ["Guests on Al's site in AlSb (F-43m)", "Ga on Al's site in different crystals"], "results": {"r²SCAN+rVV10": {"method": {"name": "r²SCAN+rVV10 supercell at one k-point, searched from several starting structures in PBEsol, corrected for its size, and set against HSE06's band edges, with the energies of the states that are stable or nearly so from a larger supercell of 128 atoms at four k-points", "program": "VASP 6.6.1 for the supercells and the alignment of the band edges, and our DFT code for the host's permittivities, gap in HSE06 and competing phases, with our own scripts for the search, the relaxations and the size correction", "known_error": "As it's run here, against 16 measured levels of s and p elements on a site (12 in Si or Ge), this method was 0.09 eV off on average, or 7% of the gap (34% at worst), where guessing mid-gap is 31% off. That passed our mark. It gave no value for 2 more. The tests of the method as it's run here weren't blind: the calculation, and our rules for which values count, were refined after results on those cases had been seen, though nothing was fitted to them. Formation energies were checked only for 8 interstitial 3d metals in Si, and were 0.43 eV (16%) from measured ones on average, and mostly too low.", "formation_energies": "They are VASP's, all raised by 0.02 eV, which is our DFT code's difference from it on single points at a charge of 0, each with its own elements. That is because VASP's PAW files here are lighter."}, "values": {"host_band_gap_in_HSE06_eV": 1.76, "stable_charges": [0], "transition_levels": [], "formation_energy_with_fermi_level_at_valence_band_top_eV": {"0": 0.02, "-2": 4.2}, "formation_energy_with_fermi_level_in_mid_gap_eV": 0.02, "growth_for_these_energies": {"favours_the_defect": "most", "chemical_potentials_from_elements_at_0_K_eV": {"Ga": -0.41, "Al": -0.48}, "in_equilibrium_with": ["solid GaSb from the Materials Project"]}}, "bader_charges": {"method": "Bader's partition of r²SCAN+rVV10's density in our DFT code, on VASP's structures and spins, in units of e. They are usually much smaller than formal charges.", "by_the_cell's_charge": {"0": {"guest": 0.41, "atom_that_it_replaces": 1.84, "nearest_neighbours": [{"element": "Sb", "count": 4, "mean_charge": -1.48, "in_the_perfect_crystal": -1.84}]}}}, "second_code": {"method": "Our DFT code repeated the stable states in r²SCAN+rVV10 as single points on VASP's structures and spins, with its own PAW files and its own energies of the elements. It then searched each for a lower electronic state, with the spin free and the atoms held. The structures, the band edges, any change in a larger supercell and any hydrogen-like estimate are taken from the first calculation, so those aren't checked.", "formation_energy_from_the_elements_in_mid_gap": {"VASP_eV": 0.06, "dft_eV": 0.08}, "search_by_charge": {"0": "It found no state more than 0.05 eV lower."}}}, "HSE06": {"method": {"name": "HSE06 supercell at one k-point, with the atoms relaxed from where r²SCAN+rVV10 left them after a search in PBEsol, and corrected for its size, with r²SCAN+rVV10's changes of energy in a larger supercell of 128 atoms at four k-points", "program": "Our DFT code, after the semilocal runs in VASP 6.6.1, with our own scripts for the search, the relaxations and the size correction", "known_error": "As it's run here, against 18 measured levels of s and p elements on a site (13 in Si or Ge), this method was 0.08 eV off on average, or 9% of the gap (36% at worst), and mostly too high, where guessing mid-gap is 32% off. That passed our mark. The tests of the method as it's run here weren't blind: the calculation, and our rules for which values count, were refined after results on those cases had been seen, though nothing was fitted to them."}, "values": {"host_band_gap_eV": 1.76, "stable_charges": [0], "transition_levels": []}}, "DD-RSH-CAM": {"method": {"name": "DD-RSH-CAM supercell at one k-point, with the atoms relaxed from where r²SCAN+rVV10 left them after a search in PBEsol, and corrected for its size, with r²SCAN+rVV10's changes of energy in a larger supercell of 128 atoms at four k-points", "program": "Our DFT code, after the semilocal runs in VASP 6.6.1, with our own scripts for the search, the relaxations and the size correction", "known_error": "As it's run here, against 16 measured levels of s and p elements on a site (13 in Si or Ge), this method was 0.10 eV off on average, or 10% of the gap (42% at worst), and mostly too high, where guessing mid-gap is 31% off. That passed our mark. It gave no value for 2 more. The tests of the method as it's run here weren't blind: the calculation, and our rules for which values count, were refined after results on those cases had been seen, though nothing was fitted to them."}, "values": {"host_band_gap_eV": 1.79, "stable_charges": [0], "transition_levels": []}}}, "formation_energy_from_the_elements_in_mid_gap": {"about": "The guest comes from its element at 0 K, and any atom that it replaces returns to its own, so no compound limits their chemical potentials. The Fermi level is in the middle of HSE06's gap, and each method has its own lowest charge there. The elements have r²SCAN's structures and magnetic orders in each method, but for weak moments and moves worth under 0.05 eV, and any change that r²SCAN found in a larger supercell is added in each. Unless it's noted otherwise, the r²SCAN and rev-vdW-DF2 values are VASP's, shifted by our DFT code's difference from it on single points in r²SCAN. The HSE06 value comes from the same code and supercells as its levels, with no dispersion forces. The rev-vdW-DF2 value comes from single points in VASP on r²SCAN's structures and spins, at each charge within 0.5 eV of the lowest in r²SCAN. HSE06's and rev-vdW-DF2's formation energies haven't been checked against measurements.", "r²SCAN+rVV10": {"program": "VASP, shifted towards our DFT code", "charge": 0, "energy_eV": 0.08}, "HSE06": {"program": "our DFT code", "charge": 0, "energy_eV": 0.08, "by_charge_with_fermi_level_at_valence_band_top_eV": {"0": 0.08}}, "rev-vdW-DF2": {"program": "VASP, shifted towards our DFT code", "charge": 0, "energy_eV": 0.11}, "agreement": {"on_the_sign": "too near zero to tell", "spread_eV": 0.03}}, "explaining_quantities": {"about": "These are for the first supercell, and the charges that came out stable, except those whose energy is only an estimate. Each functional relaxes from the last one's structure, and stops once it's predicted to gain under 8 meV more (16 in r²SCAN, after its first step), so distances may be a few hundredths of an Å off its own minimum, or still the last one's. One k-point can split bonds that should be equal, by as much as 6% for a soft centre in a narrow gap, and so a splitting of that size doesn't show a real distortion. A guest's move off its site may be false too. Orbitals are Kohn–Sham ones at the supercell's one k-point, which misses the band edges, and count from that functional's own valence-band top with no correction for the cell's charge, so they aren't transition levels. The nearest atoms needn't all be bonded.", "host_band_edges_on_r²SCAN+rVV10's_structure_with_the_mean_potentials_aligned": {"r²SCAN+rVV10": {"valence_band_top_eV": 0.0, "conduction_band_bottom_eV": 1.42}, "HSE06": {"valence_band_top_eV": -0.26, "conduction_band_bottom_eV": 1.49}}, "host_static_permittivity_in_r²SCAN_principal_values": [11.5, 11.5, 11.5], "r²SCAN+rVV10": {"moments_and_shares": "within VASP's atomic spheres", "nearest_atoms_of_the_replaced_atom_Å": {"Sb": [2.67, 2.67, 2.67, 2.67]}, "by_charge": {"0": {"no_atom_moved_in_this_functional": true, "nearest_atoms_Å": {"Sb": [2.66, 2.66, 2.66, 2.66]}, "guest_off_its_site_Å": 0.01, "largest_move_of_a_host_atom_Å": 0.02, "the_cell's_moment_μB": 0, "highest_filled_orbital": {"eV": -0.08, "percent_on_the_guest": 2}, "lowest_empty_orbital": {"eV": 1.73, "percent_on_the_guest": 12}}}}, "HSE06": {"moments_and_shares": "Hirshfeld's and Voronoi's, in our DFT code", "nearest_atoms_of_the_replaced_atom_Å": {"Sb": [2.67, 2.67, 2.67, 2.67]}, "by_charge": {"0": {"no_atom_moved_in_this_functional": true, "nearest_atoms_Å": {"Sb": [2.66, 2.66, 2.66, 2.66]}, "guest_off_its_site_Å": 0.01, "largest_move_of_a_host_atom_Å": 0.02, "the_cell's_moment_μB": 0, "highest_filled_orbital": {"eV": -0.13, "percent_on_the_guest": 1}, "lowest_empty_orbital": {"eV": 2.08, "percent_on_the_guest": 3}}}}, "DD-RSH-CAM": {"moments_and_shares": "Hirshfeld's and Voronoi's, in our DFT code", "nearest_atoms_of_the_replaced_atom_Å": {"Sb": [2.67, 2.67, 2.67, 2.67]}, "by_charge": {"0": {"no_atom_moved_in_this_functional": true, "nearest_atoms_Å": {"Sb": [2.66, 2.66, 2.66, 2.66]}, "guest_off_its_site_Å": 0.01, "largest_move_of_a_host_atom_Å": 0.02, "the_cell's_moment_μB": 0, "highest_filled_orbital": {"eV": -0.13, "percent_on_the_guest": 1}, "lowest_empty_orbital": {"eV": 2.12, "percent_on_the_guest": 3}}}}}, "structure": {"host": {"relaxed_in": "r²SCAN+rVV10", "relaxed_by": "our DFT code", "cell": {"a": 6.158}, "sites": [["Al", "4a", 0, 0, 0], ["Sb", "4c", 0.25, 0.25, 0.25]], "starting_structure": "a measured one from the Crystallography Open Database"}, "defect_in_r²SCAN+rVV10": {"supercell_vectors_Å": [[9.237, 0.0, -9.237], [0.0, 9.237, -9.237], [9.237, 9.237, 0.0]], "the_16_nearest_atoms_from_the_guest_by_charge_Å": {"0": [["Sb", -1.53, -1.54, 1.53], ["Sb", 1.53, -1.54, -1.53], ["Sb", 1.54, 1.53, 1.54], ["Sb", -1.54, 1.52, -1.54], ["Al", 3.08, 3.07, 0.0], ["Al", -0.01, 3.06, 3.08], ["Al", 0.0, 3.06, -3.08], ["Al", -3.08, 3.06, 0.0], ["Al", 3.07, -0.02, -3.08], ["Al", -3.08, -0.02, 3.07], ["Al", 3.08, -0.02, 3.08], ["Al", -3.08, -0.02, -3.08], ["Al", 3.07, -3.09, 0.0], ["Al", 0.0, -3.09, 3.08], ["Al", -3.08, -3.09, 0.0], ["Al", 0.0, -3.09, -3.08]]}}}, "notes": {"on all the methods": ["Charges from +2 to −2 were calculated, in a supercell of 54 atoms whose images lie 13.1 Å apart. There, at one mean-value k-point, away from Γ, VASP relaxed 27 defect structures with PBEsol, and then, with r²SCAN+rVV10, the best at each charge that the defect held. A relaxation stops, often at its first step in the second functional, once it is predicted to gain under 4 meV more in the first or 8 meV in the second (16 after its first step), and that gain is counted. One that runs out of steps may have up to 50 meV left. The size correction (after Kumagai and Oba) uses a static permittivity of 11.5. Of the structures in PBEsol, 8 began from random distortions, at charges of 0 and −1. Where PBEsol left other forms near the best there, the lowest few were relaxed in r²SCAN+rVV10 too. Last, three in PBEsol began from the best structure of a nearby charge. That stage found no clearly lower state that is counted.", "At a charge of 0, it has 4 Sb at 2.66 Å, where Al had 4 Sb at 2.67 Å.", "An electron that might trap itself beside it wasn't sought.", "Only the nearest neighbours are listed, so longer bonds may be left out.", "Every value leaves out spin–orbit coupling, which in r²SCAN+rVV10 narrows the host's gap by 0.21 eV (14%).", "The host was relaxed with its symmetry kept. On a coarser k-mesh that both codes took, VASP's gap with the supercell's PAW files differs from our DFT code's in HSE06 by +0.052 eV (+3.0%), and in DD-RSH-CAM by +0.204 eV (+11.4%). The conduction-band bottom is set by our DFT code's gap, so depths below it from VASP's cells would change by as much against VASP's own.", "DD-RSH-CAM's share of exact exchange comes from the electronic permittivity in r²SCAN, and wasn't made self-consistent. Fitted to the screening in the random-phase approximation on r²SCAN's bands, its inverse range is 1.14 Å⁻¹.", "The search can still miss a lower structure. In 91 settled defects of a random sample, twelve further random starting structures at each charge that they held lowered the least energy at some Fermi level by over 0.1 eV in 11, in r²SCAN's first supercell. The median of those falls was 0.4 eV (17% of the gap), and the largest 1.9 eV. Counting unstable charges too, 27 of 424 states fell by over 0.1 eV. This record's values include no such further random structures.", "To scale any error here, 0.1 eV is 5.7% of this crystal's gap in HSE06. The tests and other runs of ours that the methods' notes cite mostly used earlier builds of the programs."], "on r²SCAN+rVV10": ["Aligned by the mean electrostatic potential, HSE06's valence-band top lies 0.26 eV below r²SCAN+rVV10's, and its conduction-band bottom 0.07 eV above r²SCAN+rVV10's, whose gap is 1.42 eV with the supercell's settings. Unless it is said below, a deep level stays put while those edges move, so its depth changes by that edge's shift.", "With r²SCAN+rVV10, VASP also relaxed the states that are stable or nearly so in a larger supercell, of 128 atoms whose images lie 17.4 Å apart, and corrected them likewise. That changed their energies by −0.01 eV at 0. In that cell they and the perfect crystal were last relaxed with four k-points in place of one, which by itself changed their energies by up to 0.01 eV. The results include those changes, while the structures are the first cell's. Any other charge takes the change of the nearest one that was repeated. Counting from the valence-band top, the first cell alone gave no level in the gap.", "The defect is neutral at every Fermi level, with no level in the gap. No negative state was found to be stable in the gap (though the crossing (0/−1) lies only 0.37 eV inside the conduction band).", "At a charge of −2 it or the atoms near it can rearrange, but the best such structure that was found misses being stable by 0.67 eV where it comes nearest: it has 3 Sb at 2.77 Å and 3 Al at 2.99 Å, where Al had 4 Sb at 2.67 Å (of which 1 Sb is now 4.19 Å away), and lies 2.0 Å off the site.", "At a charge of −1, where it isn't stable, the last carriers may be the band's own, which only so small a cell holds near the defect.", "The chemical potentials rest on energies at 0 K in r²SCAN+rVV10, by our DFT code, of the elements, the host and any competing phases, each relaxed within its symmetry and searched for lower magnetic states in small cells. Those phases were picked from lists of known and predicted crystals by earlier calculations and learned potentials' estimates, so one may have been missed. Unmeasured cells that seem to be only the host with a little of the guest weren't counted.", "The formation energy depends only on the difference between the two chemical potentials, and other pairs may give the same."], "on HSE06": ["Our DFT code then relaxed the perfect cell and three of the defect's structures in HSE06, on the same lattice but without dispersion forces. The perfect cell's atoms hardly moved. The valence-band top is the perfect cell's highest level, moved by HSE06's step from its k-point to the true top, and the gap of 1.8 eV is HSE06's by our DFT code.", "At each structure's end our DFT code searched for a lower electronic state, with the net spin free. The atoms were held in that search, so it can miss a state that is lower only once they have moved. For the states that count it found none more than 0.03 eV lower.", "With r²SCAN+rVV10, VASP also relaxed the states that are stable or nearly so in a larger supercell, of 128 atoms whose images lie 17.4 Å apart, and corrected them likewise. That changed their energies by −0.01 eV at 0. In that cell they and the perfect crystal were last relaxed with four k-points in place of one, which by itself changed their energies by up to 0.01 eV. HSE06 wasn't run in that cell, and its energies at those charges are given the same changes. Any other charge takes the change of the nearest one that was repeated.", "The defect is neutral at every Fermi level, with no level found in the gap. No positive state was found to be stable in the gap. No negative state was found to be stable in the gap (though the crossing (0/−2) lies only 0.31 eV inside the conduction band).", "Counting from the valence-band top, the study from r²SCAN+rVV10's energies, in the same gap, has no level in the gap.", "At a charge of −2 it can rearrange, but the best such structure that was found misses being stable by 0.63 eV where it comes nearest: it has 3 Sb at 2.76 Å and 3 Al at 3.01 Å, where Al had 4 Sb at 2.67 Å (of which 1 Sb is now 4.12 Å away), and lies 1.9 Å off the site.", "In HSE06 some of the charge is in a band at a charge of −1, so that state is left out.", "The defect's own relaxation in HSE06 gained 0.00 eV at 0 and 0.01 eV at −2."], "on DD-RSH-CAM": ["Our DFT code then relaxed the perfect cell and three of the defect's structures in DD-RSH-CAM, on the same lattice but without dispersion forces. The perfect cell's atoms hardly moved. The valence-band top is the perfect cell's highest level, moved by DD-RSH-CAM's step from its k-point to the true top, and the gap of 1.8 eV is DD-RSH-CAM's by our DFT code. DD-RSH-CAM's share of exact exchange falls from 100% at short range to 10% at long range, which is the inverse of the crystal's electronic permittivity, and is half way between at 0.4 Å.", "At each structure's end our DFT code searched for a lower electronic state, with the net spin free. The atoms were held in that search, so it can miss a state that is lower only once they have moved. For the states that count it found none more than 0.03 eV lower.", "With r²SCAN+rVV10, VASP also relaxed the states that are stable or nearly so in a larger supercell, of 128 atoms whose images lie 17.4 Å apart, and corrected them likewise. That changed their energies by −0.01 eV at 0. In that cell they and the perfect crystal were last relaxed with four k-points in place of one, which by itself changed their energies by up to 0.01 eV. DD-RSH-CAM wasn't run in that cell, and its energies at those charges are given the same changes. Any other charge takes the change of the nearest one that was repeated.", "The defect is neutral at every Fermi level, with no level found in the gap. No positive state was found to be stable in the gap. No negative state was found to be stable in the gap (though the crossing (0/−2) lies only 0.29 eV inside the conduction band).", "Counting from the valence-band top, the study from r²SCAN+rVV10's energies, in HSE06's gap of 1.8 eV, has no level in the gap.", "At a charge of −2 it can rearrange, but the best such structure that was found misses being stable by 0.58 eV where it comes nearest: it has 3 Sb at 2.76 Å and 3 Al at 3.01 Å, where Al had 4 Sb at 2.67 Å (of which 1 Sb is now 4.09 Å away), and lies 1.9 Å off the site.", "In DD-RSH-CAM some of the charge is in a band at a charge of −1, so that state is left out.", "The defect's own relaxation in DD-RSH-CAM gained 0.00 eV at 0 and 0.01 eV at −2."]}, "run_times": ["HSE06 single point, with a search for lower states, in our DFT code (54 atoms): 125 s on 8 vCPUs (AMD EPYC).", "HSE06 relaxation, with a search for lower states, in our DFT code (54 atoms): 87 s on 8 vCPUs (AMD EPYC).", "HSE06 band edges of the host in our DFT code (2 atoms): 5 s on 16 vCPUs (AMD EPYC).", "HSE06 relaxation, with a search for lower states, in our DFT code, 3 runs (54 atoms): 11 to 13 s each on one H200.", "DD-RSH-CAM single point, with a search for lower states, in our DFT code (54 atoms): 146 s on 8 vCPUs (AMD EPYC).", "DD-RSH-CAM relaxation, with a search for lower states, in our DFT code (54 atoms): 109 s on 8 vCPUs (AMD EPYC).", "DD-RSH-CAM band edges of the host in our DFT code (2 atoms): 6 s on 16 vCPUs (AMD EPYC).", "DD-RSH-CAM relaxation, with a search for lower states, in our DFT code, 3 runs (54 atoms): 18 to 31 s each on one H200.", "HSE06 single point of a reference in our DFT code, 2 runs (1 to 4 atoms): 11 to 23 s each on 8 vCPUs (AMD EPYC).", "r²SCAN+rVV10 single point, with a search for lower states, in our DFT code, 2 runs (54 atoms): 48 to 103 s each on 8 vCPUs (Intel Xeon).", "r²SCAN+rVV10 single point of a reference in our DFT code, 2 runs (1 to 4 atoms): 4 to 6 s each on 8 vCPUs (AMD EPYC)."]}